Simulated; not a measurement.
{"formula": "CuAsS", "space_group": "Pnma", "property": "dilute substitutional solute", "of": {"solute": "Zr"}, "method": {"name": "r²SCAN supercell, relaxed in a fixed cell and corrected for its strain", "program": "dft", "known_error": "In pure non-magnetic metals, plain r²SCAN missed 22 measured heats of solution by 0.13 eV on average and up to 0.5, 32 changes of volume by 0.6 Å³ and up to 3.8, with transition metals' the worst, and 18 bindings with a vacancy by 0.07 eV and up to 0.2, and all three heats at saturation were 0.3 to 0.7 eV too high; no compound was checked."}, "notes": ["One atom of Zr took the place of one of As or Cu in a supercell of 48 atoms that repeats every 9.3 Å, and the atoms were relaxed in the fixed cell. Each of two unlike sites was calculated.", "The remaining notes are on the crystal's structure and ground state.", "r²SCAN puts Cu's and Ag's filled d levels too high, so such a compound's gap is typically 0.6 to 1.1 eV too narrow, and can close."], "caution": "Some of these results are doubtful; see the notes after them.", "values": {"heat_of_solution_from_its_element_eV": null, "heat_of_solution_at_saturation_eV": null, "change_of_volume_Å3_per_solute_atom": null}, "structure": {"cell": {"a": 11.34, "b": 3.77, "c": 5.41}, "sites": [["Cu", "4c", 0.1741, 0.25, 0.0672], ["As", "4c", 0.0134, 0.25, 0.3487], ["S", "4c", 0.3318, 0.25, 0.3273]], "relaxed_in": "r²SCAN", "starting_structure": "a measured one from the Crystallography Open Database"}, "ground_state": {"method": "r²SCAN", "program": "dft", "energy_above_hull_meV_per_atom": 0, "magnetic_order": "none"}, "notes_on_the_results": {"notes": ["With the Zr on S, which might be the cheapest site, the cell gave no energy. The calculation didn't finish. So the numbers below are only as calculated, and none counts as a value.", "Its heat of solution on As is −0.65 eV, counted from ω-Zr (space group P6/mmm, lower in r²SCAN than its usual form), so dissolving it gives off heat. That is for the growth of the host that favours the solute most, with a chemical potential, counted from the element at 0 K, of −0.06 eV for As, in equilibrium with elemental Cu and solid Cu₉As₄S₁₂ (structure by analogy). The heat would be −0.44 eV on Cu, in the growth that favours each. So those differences needn't be site preferences. The Zr prefers the site of As to that of Cu by 0.39 eV where the host is grown poorest in As, and the site of As to that of Cu by 0.15 eV where it is poorest in Cu. At saturation the heat on As is 3.48 eV, with chemical potentials, counted from the elements at 0 K, of −4.08 eV for Zr and −0.01 eV for As, in equilibrium with elemental Cu, solid CuAs₁₀ (structure by analogy) and solid Cu₂ZrS₃ (structure by analogy). That heat depends on how stable solid CuAs₁₀ and solid Cu₂ZrS₃ really are, for which only a predicted structure was used. The higher the heat at saturation, the less dissolves.", "With the Zr on As, relaxing moves the nearest atoms: 1 S by 0.13 Å outwards; 1 Cu by 1.16 Å outwards; 2 As by 0.37 Å inwards. The Zr ends 0.89 Å off the site, and as nearest neighbours has 1 S at 2.37 Å and 2 As at 2.80 Å. By the cell's stress and the host's bulk modulus, each atom of Zr would shrink the crystal by 7.1 Å³, or 37% of a mean atom's volume. The Zr has next to no moment.", "On Cu the Zr would change the volume by +13.9 Å³, ends 0.59 Å off the site, has a moment of 0.20 μB, and has 3 S at 2.32 to 2.59 Å and 1 As at 2.73 Å.", "No site between the atoms was calculated. Each cell that gave an energy was relaxed again after the Zr had been pushed 0.3 Å off its place, so that no symmetry could hold it. That lowered the cell's energy by 0.22 eV for the lone Zr on Cu, and the results above are for that form. A lower form may still have been missed. Zero-point motion and the entropy of vibrations are left out.", "Only the neutral solute was calculated. The host's bands only touch or overlap slightly, so the real crystal may have a gap, and a charged solute may then cost less."]}, "run_times": {"this_property": ["Choice of a supercell: 2 s on 16 vCPUs (Intel Xeon).", "r²SCAN single point (12 atoms, 720 k-points): 18 s on 16 vCPUs (AMD EPYC).", "r²SCAN single point, 10 runs: from 13 s (12 atoms, 720 k-points) to 7.5 min (48 atoms, 180 k-points, spin-polarised) on 16 vCPUs (AMD EPYC), summing to 18 min.", "r²SCAN relaxation in a fixed cell, 9 runs (48 atoms, 16 k-points): from 36 s (5 steps) to 2.5 min (32 steps) on 16 vCPUs (AMD EPYC), summing to 12 min.", "r²SCAN relaxation in a fixed cell, stopped by an error, 3 runs (48 atoms, 16 k-points): 8.2 to 22 min each on 16 vCPUs (AMD EPYC), summing to 43 min.", "Together these used 20 vCPU-hours.", "Its runs, timed or not, include those on the perfect crystal, but not any shared ones behind its elements' energies and its competing phases."]}}